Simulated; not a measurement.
{"subject": "A step of wet etching: the Si–O bond of SiF₃–OSiH₃, attacked in water by H₂O₂, keeping its O–O bond, with 3 further water molecules", "context": "The cluster is a free molecule that stands for one site of SiO₂, with no lattice to hold it. The etchant is met in peroxide baths. Clusters and etchants are crossed systematically, so this needn't be a workable etch, and one step's rate isn't a film's etch rate.", "cluster_smiles": "F[Si:1](F)(F)[O:2][SiH3]", "etchant_smiles": "[OH:3]O", "numbered_atoms": "1 is the centre, 2 leaves it, and 3 or an atom like it attacks. Protons on N, O, S and halogens are free to move, so the names are of the starting forms.", "total_charge": 0, "method": {"search": "A learned potential (OrbMol-v2), with a correction for the solvent that we fitted to DFT, searched at random for the complexes, intermediates and saddles, with protons passing directly or by way of the other molecules. It kept only paths on which the named etchant breaks the named bond, though a water may bind the centre too, and which leave the cluster's other bonds whole. So an attack by another of the molecules, on another bond or on a capping group may be faster. Most of that search ran on a quicker network that we taught to copy the potential, which then refined the lowest. All structures are closed shells, so no path by way of radicals, or of the solid's own electrons and holes, was searched.", "structures_and_vibrations": "B3LYP-D4 in PySCF, in a C-PCM continuum of water with SMD's radii (but at least 2 Å for metals), then converged the lowest candidates, followed each saddle downhill to both its ends by relaxations in short steps, and gave the vibrations, by differences of its forces. Its basis is def2-SVP on H to F, and def2-TZVP on heavier atoms without the main groups' f functions, with diffuse functions on N, chalcogens and halogens. Every structure, vibration and energy here is from DFT or beyond. ", "energies": "Final energies are single points by PySCF, in the def2-TZVPD basis with density fitting, in SMD's continuum of water at 25 °C, with SMD18's radii for Br and I and at least 2 Å for each metal. Elements past Kr have def2's scalar-relativistic core potentials, and there is no other relativity, no spin–orbit coupling and no counterpoise correction. The second continuum is C-PCM, with 1.2 times the van der Waals radii (1.32 Å for H, and at least 2.4 Å for metals) and no surface tensions. The values in a vacuum are on the same structures. There most ions with two or more negative charges don't bind their last electrons, which only the basis holds in. CCSD(T) is a composite estimate of its basis limit in a vacuum, with ωB97M-V's solvation energy added: Hartree–Fock in quadruple zeta, MP2's correlation extrapolated from triple and quadruple zeta (both by PySCF), and Psi4's DLPNO-CCSD(T) less its local MP2 in triple zeta, with its normal cut-offs, but for a tight one on pairs and looser ones on triples. The bases are jun-cc-pV(n+d)Z for H, B to F and Al to Cl, cc-pwCVnZ for the d block, and aug-cc-pwCVnZ less its highest diffuse shell for the heavier p block, with core potentials from Cu on. The d block's outer cores and the heavier p block's d shells are correlated, and other cores are frozen. On 14 small reactions of ours, the local approximation was 0.014 eV (0.6% of their mean size) from canonical CCSD(T) on average, and at most 0.04 eV (3%), and bound every complex a little too weakly.", "charges_and_bond_orders": "Charges, Wiberg's bond orders (both in intrinsic atomic orbitals) and frontier levels are ωB97M-V's in SMD. Atoms are numbered by their lines in that point's own structure, and angles are in degrees.", "free_energies": "A free energy adds to each method's energy the zero-point and thermal terms of a rigid rotor and harmonic oscillator, with Grimme's free-rotor entropy for soft modes, at 1 mol/L. Each state is the lowest arrangement that was found for it, with no symmetry number or entropy of conformers, so values are for one bond. Changes of conformer and of hydrogen bonds, the moves of protons away from an intermediate's centre or within the reactants' and products' complexes, and a metal's uptake of water are all taken to be fast.", "barriers_and_rates": "The barrier is the largest rise in free energy along the path, from the separate reactants, their complex, or any intermediate that is reached before that rise's top. B3LYP-D4, with estimated thermal terms, judges which minima off the path are so reached. But where such a minimum seemed deep enough to raise the barrier, and its way in lay within about 30 kJ/mol of that top, ωB97M-V at 25 °C settles it for all methods. Every method's barrier is along the path that is lowest by ωB97M-V, which needn't be its own lowest. Rates are Eyring's, with no tunnelling or recrossing. The continuum is that of pure water at 25 °C at every temperature, which is a rough stand-in for a hot or concentrated bath, and its own entropy is counted in the energy. Bringing molecules together costs a gas's entropy here, so a barrier from the separate reactants probably grows too fast with temperature, by roughly 15 kJ/mol in 100 K, and these rates give no reliable activation energy."}, "known_errors": "These calculations missed their check against measurements, in every method. On 31 measured rates of molecules in water, ωB97M-V's barriers are 13 kJ/mol (17%) off on average, which is over a hundredfold in rate. It orders 49 of 53 clearly different pairs of molecules' rates rightly, but its differences are about as far off as the measured ones are large. Against 19 etch rates of Si, Ge and their compounds, each taken as one site's barrier, it's 27 kJ/mol (30%) off, and orders only 16 of 21 clear pairs rightly, so it doesn't predict selectivities. Its 22 activation energies are 30 kJ/mol (51%) too low on average. No molecule tested an oxidation, fluoride's attack on Si, or any bond of Si or Ge but Si–O, and nothing tested HfO₂, ZrO₂, a low-k film or any III–V compound but AlN. For Si–O bonds, ωB97M-V's barriers are 13 kJ/mol (19%) too high on average for four methylsiloxanes with H₃O⁺ and OH⁻, but 30 (30%) too low against six etch rates of silica. In our own tests, three new searches in place of the one, with an earlier and less thorough way of following them up, moved 102 barriers by 4 kJ/mol (6%) on average, 13 of them by over 10, and by at most 26. Converging and vibrating the structures again in a triple-zeta basis on every atom moved 21 smaller cases' barriers by 1.2 kJ/mol (1.4%) on average, and by at most 4. The forces leave out the grid's response. Adding it, on a finer grid, moved 34 structures' free energies by 0.3 kJ/mol on average (0.4% of a typical barrier), and by at most 3.", "separate_reactants": {"about": "The zero of every level is the cluster alone at 1 mol/L, and the etchant together with its waters at 1 mol/L, each in the continuum.", "cluster": {"centre": "Si2", "centre's_charge": 2.16, "centre's_neighbours": [{"atoms": "Si2–O5", "group": "O(Si), which leaves", "length_ang": 1.569, "bond_order": 0.81, "charge": -1.02, "hydrogen_bonds_accepted": 0}, {"atoms": "Si2–F1", "group": "F", "length_ang": 1.585, "bond_order": 0.66, "charge": -0.57, "hydrogen_bonds_accepted": 0, "angle_from_the_leaving_atom": 112}, {"atoms": "Si2–F3", "group": "F", "length_ang": 1.586, "bond_order": 0.66, "charge": -0.57, "hydrogen_bonds_accepted": 0, "angle_from_the_leaving_atom": 112}, {"atoms": "Si2–F4", "group": "F", "length_ang": 1.586, "bond_order": 0.66, "charge": -0.57, "hydrogen_bonds_accepted": 0, "angle_from_the_leaving_atom": 112}], "highest_filled_eV": -11.712, "lowest_empty_eV": 0.612}, "etchant_with_its_waters": {"molecules": "H₂O₂ + 3 H₂O", "highest_filled_eV": -10.452}}, "mechanism": "associative: the centre takes a new group, and the bond breaks afterwards", "lowest_path_found": [{"point": "the reactants' complex", "molecules": "Si₂H₃OF₃ + H₂O₂ + 3 H₂O", "free_energy_at_25_C_kJ_per_mol": {"ωB97M-V": 28.7, "PBE0-D3(BJ)": 33.4, "r²SCAN-D4": 26.5, "LC-ωPBE-D3(BJ)": 33.8, "CCSD(T)": 34.9, "ωB97M-V in C-PCM": 29.4}, "energy_without_thermal_terms_by_ωB97M-V_kJ_per_mol": -24.3, "centre": "Si2", "centre's_charge": 2.11, "centre's_neighbours": [{"atoms": "Si2–O5", "group": "O(Si), which leaves", "length_ang": 1.577, "bond_order": 0.8, "charge": -1.02, "hydrogen_bonds_accepted": 0}, {"atoms": "Si2–F1", "group": "F", "length_ang": 1.586, "bond_order": 0.65, "charge": -0.56, "hydrogen_bonds_accepted": 0, "angle_from_the_leaving_atom": 115}, {"atoms": "Si2–F3", "group": "F", "length_ang": 1.587, "bond_order": 0.65, "charge": -0.57, "hydrogen_bonds_accepted": 0, "angle_from_the_leaving_atom": 117}, {"atoms": "Si2–F4", "group": "F", "length_ang": 1.599, "bond_order": 0.64, "charge": -0.58, "hydrogen_bonds_accepted": 0, "angle_from_the_leaving_atom": 107}], "imaginary_modes_counted_as_real_per_cm": ["25i"]}, {"point": "saddle 1", "what": "Between the two ends of its descents, Si2–O9 forms.", "unstable_mode_per_cm": "140i", "that_mode_mostly_changes": ["Si2–O9"], "free_energy_at_25_C_kJ_per_mol": {"ωB97M-V": 35.8, "PBE0-D3(BJ)": 39.7, "r²SCAN-D4": 33.5, "LC-ωPBE-D3(BJ)": 40.1, "CCSD(T)": 45.0, "ωB97M-V in C-PCM": 42.4}, "energy_without_thermal_terms_by_ωB97M-V_kJ_per_mol": -21.1, "centre": "Si2", "centre's_charge": 2.07, "centre's_neighbours": [{"atoms": "Si2–O5", "group": "O(Si), which leaves", "length_ang": 1.597, "bond_order": 0.77, "charge": -1.02, "hydrogen_bonds_accepted": 0}, {"atoms": "Si2–F1", "group": "F", "length_ang": 1.603, "bond_order": 0.63, "charge": -0.57, "hydrogen_bonds_accepted": 0, "angle_from_the_leaving_atom": 119}, {"atoms": "Si2–F3", "group": "F", "length_ang": 1.599, "bond_order": 0.64, "charge": -0.57, "hydrogen_bonds_accepted": 0, "angle_from_the_leaving_atom": 119}, {"atoms": "Si2–F4", "group": "F", "length_ang": 1.624, "bond_order": 0.6, "charge": -0.6, "hydrogen_bonds_accepted": 0, "angle_from_the_leaving_atom": 101}, {"atoms": "Si2–O9", "group": "OH₂", "length_ang": 2.256, "bond_order": 0.23, "charge": -0.71, "hydrogen_bonds_accepted": 1, "angle_from_the_leaving_atom": 84}]}, {"point": "intermediate 1", "what": "an adduct", "molecules": "Si₂H₅O₂F₃ + H₂O₂ + 2 H₂O", "free_energy_at_25_C_kJ_per_mol": {"ωB97M-V": 18.7, "PBE0-D3(BJ)": 18.7, "r²SCAN-D4": 11.4, "LC-ωPBE-D3(BJ)": 16.3, "CCSD(T)": 31.9, "ωB97M-V in C-PCM": 28.8}, "energy_without_thermal_terms_by_ωB97M-V_kJ_per_mol": -39.8, "centre": "Si2", "centre's_charge": 2.03, "centre's_neighbours": [{"atoms": "Si2–O5", "group": "O(Si), which leaves", "length_ang": 1.64, "bond_order": 0.71, "charge": -1.02, "hydrogen_bonds_accepted": 0}, {"atoms": "Si2–F1", "group": "F", "length_ang": 1.673, "bond_order": 0.53, "charge": -0.64, "hydrogen_bonds_accepted": 0, "angle_from_the_leaving_atom": 93}, {"atoms": "Si2–F3", "group": "F", "length_ang": 1.63, "bond_order": 0.61, "charge": -0.59, "hydrogen_bonds_accepted": 0, "angle_from_the_leaving_atom": 119}, {"atoms": "Si2–F4", "group": "F", "length_ang": 1.717, "bond_order": 0.48, "charge": -0.61, "hydrogen_bonds_accepted": 1, "angle_from_the_leaving_atom": 93}, {"atoms": "Si2–O10", "group": "OH₂", "length_ang": 1.716, "bond_order": 0.57, "charge": -0.73, "hydrogen_bonds_accepted": 0, "angle_from_the_leaving_atom": 121}]}, {"point": "saddle 2", "what": "Between the two ends of its descents, H18 moves from O9 to O10.", "unstable_mode_per_cm": "502i", "that_mode_mostly_changes": ["O9–H18", "O10–H18"], "free_energy_at_25_C_kJ_per_mol": {"ωB97M-V": 33.0, "PBE0-D3(BJ)": 29.7, "r²SCAN-D4": 22.3, "LC-ωPBE-D3(BJ)": 28.8, "CCSD(T)": 48.6, "ωB97M-V in C-PCM": 41.6}, "energy_without_thermal_terms_by_ωB97M-V_kJ_per_mol": -23.6, "centre": "Si2", "centre's_charge": 2.02, "centre's_neighbours": [{"atoms": "Si2–O5", "group": "O(Si), which leaves", "length_ang": 1.639, "bond_order": 0.7, "charge": -1.03, "hydrogen_bonds_accepted": 0}, {"atoms": "Si2–F1", "group": "F", "length_ang": 1.683, "bond_order": 0.54, "charge": -0.62, "hydrogen_bonds_accepted": 0, "angle_from_the_leaving_atom": 94}, {"atoms": "Si2–F3", "group": "F", "length_ang": 1.63, "bond_order": 0.6, "charge": -0.6, "hydrogen_bonds_accepted": 0, "angle_from_the_leaving_atom": 121}, {"atoms": "Si2–F4", "group": "F", "length_ang": 1.63, "bond_order": 0.6, "charge": -0.6, "hydrogen_bonds_accepted": 0, "angle_from_the_leaving_atom": 123}, {"atoms": "Si2–O9", "group": "OH", "length_ang": 1.827, "bond_order": 0.46, "charge": -0.75, "hydrogen_bonds_accepted": 2, "angle_from_the_leaving_atom": 87}], "other_changing_bonds": [{"atoms": "O9–H18", "length_ang": 1.223, "bond_order": 0.4}, {"atoms": "O10–H18", "length_ang": 1.193, "bond_order": 0.43}]}, {"point": "intermediate 2", "what": "an adduct", "molecules": "Si₂H₄O₂F₃⁻ + H₂O₂ + H₃O⁺ + H₂O", "free_energy_at_25_C_kJ_per_mol": {"ωB97M-V": 21.7, "PBE0-D3(BJ)": 20.0, "r²SCAN-D4": 9.6, "LC-ωPBE-D3(BJ)": 19.9, "CCSD(T)": 38.7, "ωB97M-V in C-PCM": 33.1}, "energy_without_thermal_terms_by_ωB97M-V_kJ_per_mol": -42.9, "centre": "Si2", "centre's_charge": 2.0, "centre's_neighbours": [{"atoms": "Si2–O5", "group": "O(Si), which leaves", "length_ang": 1.669, "bond_order": 0.66, "charge": -1.01, "hydrogen_bonds_accepted": 1}, {"atoms": "Si2–F1", "group": "F", "length_ang": 1.706, "bond_order": 0.5, "charge": -0.64, "hydrogen_bonds_accepted": 0, "angle_from_the_leaving_atom": 92}, {"atoms": "Si2–F3", "group": "F", "length_ang": 1.635, "bond_order": 0.6, "charge": -0.6, "hydrogen_bonds_accepted": 0, "angle_from_the_leaving_atom": 118}, {"atoms": "Si2–F4", "group": "F", "length_ang": 1.71, "bond_order": 0.48, "charge": -0.62, "hydrogen_bonds_accepted": 1, "angle_from_the_leaving_atom": 90}, {"atoms": "Si2–O11", "group": "OH", "length_ang": 1.675, "bond_order": 0.68, "charge": -0.87, "hydrogen_bonds_accepted": 1, "angle_from_the_leaving_atom": 121}], "imaginary_modes_counted_as_real_per_cm": ["7i"]}, {"point": "saddle 3", "what": "Between the two ends of its descents, Si2–O7 forms and H22 moves from O11 to O5.", "unstable_mode_per_cm": "420i", "that_mode_mostly_changes": ["O5–H22", "O11–H22"], "free_energy_at_25_C_kJ_per_mol": {"ωB97M-V": 52.8, "PBE0-D3(BJ)": 62.0, "r²SCAN-D4": 46.3, "LC-ωPBE-D3(BJ)": 55.4, "CCSD(T)": 73.6, "ωB97M-V in C-PCM": 65.7}, "energy_without_thermal_terms_by_ωB97M-V_kJ_per_mol": -3.0, "centre": "Si2", "centre's_charge": 1.97, "centre's_neighbours": [{"atoms": "Si2–O5", "group": "O(Si), which leaves", "length_ang": 1.791, "bond_order": 0.49, "charge": -0.91, "hydrogen_bonds_accepted": 1}, {"atoms": "Si2–F1", "group": "F", "length_ang": 1.669, "bond_order": 0.55, "charge": -0.62, "hydrogen_bonds_accepted": 0, "angle_from_the_leaving_atom": 159}, {"atoms": "Si2–F3", "group": "F", "length_ang": 1.677, "bond_order": 0.53, "charge": -0.62, "hydrogen_bonds_accepted": 0, "angle_from_the_leaving_atom": 87}, {"atoms": "Si2–F4", "group": "F", "length_ang": 1.662, "bond_order": 0.54, "charge": -0.63, "hydrogen_bonds_accepted": 0, "angle_from_the_leaving_atom": 87}, {"atoms": "Si2–O7", "group": "OH(O)", "length_ang": 2.383, "bond_order": 0.17, "charge": -0.37, "hydrogen_bonds_accepted": 0, "angle_from_the_leaving_atom": 81}, {"atoms": "Si2–O10", "group": "OH", "length_ang": 1.673, "bond_order": 0.68, "charge": -0.94, "hydrogen_bonds_accepted": 0, "angle_from_the_leaving_atom": 100}], "other_changing_bonds": [{"atoms": "O5–H22", "length_ang": 1.233, "bond_order": 0.38}, {"atoms": "O11–H22", "length_ang": 1.183, "bond_order": 0.44}]}, {"point": "intermediate 3", "what": "an adduct", "molecules": "Si₂H₇O₄F₃ + 2 H₂O", "free_energy_at_25_C_kJ_per_mol": {"ωB97M-V": 44.5, "PBE0-D3(BJ)": 53.1, "r²SCAN-D4": 40.3, "LC-ωPBE-D3(BJ)": 45.6, "CCSD(T)": 62.6, "ωB97M-V in C-PCM": 49.4}, "energy_without_thermal_terms_by_ωB97M-V_kJ_per_mol": -26.0, "centre": "Si2", "centre's_charge": 1.96, "centre's_neighbours": [{"atoms": "Si2–O5", "group": "OH(Si), which leaves", "length_ang": 1.869, "bond_order": 0.4, "charge": -0.83, "hydrogen_bonds_accepted": 0}, {"atoms": "Si2–F1", "group": "F", "length_ang": 1.663, "bond_order": 0.55, "charge": -0.63, "hydrogen_bonds_accepted": 0, "angle_from_the_leaving_atom": 173}, {"atoms": "Si2–F3", "group": "F", "length_ang": 1.662, "bond_order": 0.54, "charge": -0.62, "hydrogen_bonds_accepted": 0, "angle_from_the_leaving_atom": 86}, {"atoms": "Si2–F4", "group": "F", "length_ang": 1.657, "bond_order": 0.56, "charge": -0.62, "hydrogen_bonds_accepted": 0, "angle_from_the_leaving_atom": 92}, {"atoms": "Si2–O8", "group": "OH(O)", "length_ang": 2.042, "bond_order": 0.31, "charge": -0.37, "hydrogen_bonds_accepted": 0, "angle_from_the_leaving_atom": 86}, {"atoms": "Si2–O10", "group": "OH", "length_ang": 1.71, "bond_order": 0.6, "charge": -0.89, "hydrogen_bonds_accepted": 1, "angle_from_the_leaving_atom": 84}]}, {"point": "saddle 4", "what": "Between the two ends of its descents, Si2–O5 breaks.", "unstable_mode_per_cm": "68i", "that_mode_mostly_changes": ["Si2–O5"], "free_energy_at_25_C_kJ_per_mol": {"ωB97M-V": 58.2, "PBE0-D3(BJ)": 64.2, "r²SCAN-D4": 50.2, "LC-ωPBE-D3(BJ)": 60.9, "CCSD(T)": 74.8, "ωB97M-V in C-PCM": 62.3}, "energy_without_thermal_terms_by_ωB97M-V_kJ_per_mol": -2.8, "centre": "Si2", "centre's_charge": 2.01, "centre's_neighbours": [{"atoms": "Si2–O5", "group": "OH(Si), which leaves", "length_ang": 2.709, "bond_order": 0.09, "charge": -0.9, "hydrogen_bonds_accepted": 0}, {"atoms": "Si2–F1", "group": "F", "length_ang": 1.623, "bond_order": 0.6, "charge": -0.6, "hydrogen_bonds_accepted": 0, "angle_from_the_leaving_atom": 176}, {"atoms": "Si2–F3", "group": "F", "length_ang": 1.631, "bond_order": 0.59, "charge": -0.59, "hydrogen_bonds_accepted": 0, "angle_from_the_leaving_atom": 73}, {"atoms": "Si2–F4", "group": "F", "length_ang": 1.65, "bond_order": 0.57, "charge": -0.61, "hydrogen_bonds_accepted": 0, "angle_from_the_leaving_atom": 84}, {"atoms": "Si2–O8", "group": "OH(O)", "length_ang": 1.911, "bond_order": 0.39, "charge": -0.39, "hydrogen_bonds_accepted": 0, "angle_from_the_leaving_atom": 86}, {"atoms": "Si2–O10", "group": "OH", "length_ang": 1.659, "bond_order": 0.69, "charge": -0.89, "hydrogen_bonds_accepted": 0, "angle_from_the_leaving_atom": 76}]}, {"point": "the products' complex", "molecules": "SiH₂O₃F₃⁻ + SiH₄O + H₃O⁺ + H₂O", "free_energy_at_25_C_kJ_per_mol": {"ωB97M-V": 45.1, "PBE0-D3(BJ)": 40.6, "r²SCAN-D4": 29.4, "LC-ωPBE-D3(BJ)": 42.4, "CCSD(T)": 61.0, "ωB97M-V in C-PCM": 54.9}, "energy_without_thermal_terms_by_ωB97M-V_kJ_per_mol": -16.5, "centre": "Si2", "centre's_charge": 2.01, "centre's_neighbours": [{"atoms": "Si2–O5", "group": "OH(Si), which leaves", "length_ang": 3.724, "bond_order": 0, "charge": -0.87, "hydrogen_bonds_accepted": 1}, {"atoms": "Si2–F1", "group": "F", "length_ang": 1.63, "bond_order": 0.6, "charge": -0.6, "hydrogen_bonds_accepted": 0}, {"atoms": "Si2–F3", "group": "F", "length_ang": 1.673, "bond_order": 0.52, "charge": -0.62, "hydrogen_bonds_accepted": 0}, {"atoms": "Si2–F4", "group": "F", "length_ang": 1.702, "bond_order": 0.5, "charge": -0.62, "hydrogen_bonds_accepted": 0}, {"atoms": "Si2–O7", "group": "O(O)", "length_ang": 1.716, "bond_order": 0.62, "charge": -0.53, "hydrogen_bonds_accepted": 1}, {"atoms": "Si2–O10", "group": "OH", "length_ang": 1.668, "bond_order": 0.69, "charge": -0.87, "hydrogen_bonds_accepted": 1}]}], "barrier": {"at_25_C_kJ_per_mol": {"ωB97M-V": 58.2, "PBE0-D3(BJ)": 64.2, "r²SCAN-D4": 50.2, "LC-ωPBE-D3(BJ)": 60.9, "CCSD(T)": 74.8, "ωB97M-V in C-PCM": 65.7}, "range_over_the_methods_kJ_per_mol": 24.6, "that_range_as_percent_of_ωB97M-V's_barrier": 42, "by_ωB97M-V_it_runs": "from the separate reactants to saddle 4", "its_parts_by_ωB97M-V_kJ_per_mol": {"energy_in_a_vacuum": 5.4, "the_continuum": -8.2, "zero_point_energy": 2.6, "thermal_enthalpy": -3.9, "minus_T_times_entropy": 62.2}, "the_same_rise_by_the_structures'_B3LYP-D4_kJ_per_mol": 67.7}, "rates": [{"celsius": 25, "barrier_by_ωB97M-V_kJ_per_mol": 58.2, "log10_of_the_rate_per_second_with_1_mol_per_L_of_etchant": {"ωB97M-V": 2.6, "PBE0-D3(BJ)": 1.6, "r²SCAN-D4": 4.0, "LC-ωPBE-D3(BJ)": 2.1, "CCSD(T)": -0.3, "ωB97M-V in C-PCM": 1.3}, "log10_of_the_dilute_rate_constant_from_the_separate_reactants_by_ωB97M-V_L_per_mol_s": 2.6}, {"celsius": 80, "barrier_by_ωB97M-V_kJ_per_mol": 69.6, "log10_of_the_rate_per_second_with_1_mol_per_L_of_etchant": {"ωB97M-V": 2.6, "PBE0-D3(BJ)": 1.7, "r²SCAN-D4": 3.8, "LC-ωPBE-D3(BJ)": 2.2, "CCSD(T)": 0.1, "ωB97M-V in C-PCM": 1.5}}], "another_path": {"mechanism": "associative: the centre takes a new group, and the bond breaks afterwards", "points": ["the reactants' complex", {"point": "saddle 5", "what": "Between the two ends of its descents, Si2–O8 forms.", "unstable_mode_per_cm": "107i", "that_mode_mostly_changes": ["Si2–O8"], "free_energy_at_25_C_kJ_per_mol": {"ωB97M-V": 36.4, "PBE0-D3(BJ)": 39.3, "r²SCAN-D4": 32.7, "LC-ωPBE-D3(BJ)": 39.3, "CCSD(T)": 46.8, "ωB97M-V in C-PCM": 38.5}, "energy_without_thermal_terms_by_ωB97M-V_kJ_per_mol": -21.0, "centre": "Si2", "centre's_charge": 2.07, "centre's_neighbours": [{"atoms": "Si2–O5", "group": "O(Si), which leaves", "length_ang": 1.598, "bond_order": 0.76, "charge": -1.02, "hydrogen_bonds_accepted": 0}, {"atoms": "Si2–F1", "group": "F", "length_ang": 1.595, "bond_order": 0.65, "charge": -0.57, "hydrogen_bonds_accepted": 0, "angle_from_the_leaving_atom": 118}, {"atoms": "Si2–F3", "group": "F", "length_ang": 1.625, "bond_order": 0.6, "charge": -0.6, "hydrogen_bonds_accepted": 0, "angle_from_the_leaving_atom": 103}, {"atoms": "Si2–F4", "group": "F", "length_ang": 1.599, "bond_order": 0.64, "charge": -0.57, "hydrogen_bonds_accepted": 0, "angle_from_the_leaving_atom": 118}, {"atoms": "Si2–O8", "group": "OH(O)", "length_ang": 2.268, "bond_order": 0.22, "charge": -0.39, "hydrogen_bonds_accepted": 0, "angle_from_the_leaving_atom": 85}]}, {"point": "intermediate 4", "what": "an adduct", "molecules": "Si₂H₅O₃F₃ + 3 H₂O", "free_energy_at_25_C_kJ_per_mol": {"ωB97M-V": 26.6, "PBE0-D3(BJ)": 26.5, "r²SCAN-D4": 16.5, "LC-ωPBE-D3(BJ)": 26.5, "CCSD(T)": 38.2, "ωB97M-V in C-PCM": 30.0}, "energy_without_thermal_terms_by_ωB97M-V_kJ_per_mol": -28.7, "centre": "Si2", "centre's_charge": 2.03, "centre's_neighbours": [{"atoms": "Si2–O5", "group": "O(Si), which leaves", "length_ang": 1.626, "bond_order": 0.71, "charge": -1.03, "hydrogen_bonds_accepted": 0}, {"atoms": "Si2–F1", "group": "F", "length_ang": 1.662, "bond_order": 0.56, "charge": -0.62, "hydrogen_bonds_accepted": 0, "angle_from_the_leaving_atom": 96}, {"atoms": "Si2–F3", "group": "F", "length_ang": 1.617, "bond_order": 0.61, "charge": -0.59, "hydrogen_bonds_accepted": 0, "angle_from_the_leaving_atom": 121}, {"atoms": "Si2–F4", "group": "F", "length_ang": 1.615, "bond_order": 0.62, "charge": -0.59, "hydrogen_bonds_accepted": 0, "angle_from_the_leaving_atom": 122}, {"atoms": "Si2–O8", "group": "OH(O)", "length_ang": 1.909, "bond_order": 0.39, "charge": -0.39, "hydrogen_bonds_accepted": 0, "angle_from_the_leaving_atom": 83}]}, {"point": "saddle 6", "what": "Between the two ends of its descents, Si2–O10 forms.", "unstable_mode_per_cm": "79i", "that_mode_mostly_changes": ["Si2–O10"], "free_energy_at_25_C_kJ_per_mol": {"ωB97M-V": 47.6, "PBE0-D3(BJ)": 53.4, "r²SCAN-D4": 40.1, "LC-ωPBE-D3(BJ)": 50.6, "CCSD(T)": 60.1, "ωB97M-V in C-PCM": 51.3}, "energy_without_thermal_terms_by_ωB97M-V_kJ_per_mol": -9.5, "centre": "Si2", "centre's_charge": 2.01, "centre's_neighbours": [{"atoms": "Si2–O5", "group": "O(Si), which leaves", "length_ang": 1.646, "bond_order": 0.69, "charge": -1.01, "hydrogen_bonds_accepted": 0}, {"atoms": "Si2–F1", "group": "F", "length_ang": 1.624, "bond_order": 0.6, "charge": -0.58, "hydrogen_bonds_accepted": 0, "angle_from_the_leaving_atom": 142}, {"atoms": "Si2–F3", "group": "F", "length_ang": 1.652, "bond_order": 0.57, "charge": -0.61, "hydrogen_bonds_accepted": 0, "angle_from_the_leaving_atom": 96}, {"atoms": "Si2–F4", "group": "F", "length_ang": 1.618, "bond_order": 0.6, "charge": -0.59, "hydrogen_bonds_accepted": 0, "angle_from_the_leaving_atom": 109}, {"atoms": "Si2–O8", "group": "OH(O)", "length_ang": 1.925, "bond_order": 0.39, "charge": -0.39, "hydrogen_bonds_accepted": 0, "angle_from_the_leaving_atom": 86}, {"atoms": "Si2–O10", "group": "OH₂", "length_ang": 2.895, "bond_order": 0.07, "charge": -0.8, "hydrogen_bonds_accepted": 0, "angle_from_the_leaving_atom": 74}]}, {"point": "intermediate 5", "what": "an adduct", "molecules": "Si₂H₇O₄F₃ + 2 H₂O", "free_energy_at_25_C_kJ_per_mol": {"ωB97M-V": 26.0, "PBE0-D3(BJ)": 33.1, "r²SCAN-D4": 19.5, "LC-ωPBE-D3(BJ)": 26.9, "CCSD(T)": 41.6, "ωB97M-V in C-PCM": 33.2}, "energy_without_thermal_terms_by_ωB97M-V_kJ_per_mol": -39.8, "centre": "Si2", "centre's_charge": 1.96, "centre's_neighbours": [{"atoms": "Si2–O5", "group": "O(Si), which leaves", "length_ang": 1.703, "bond_order": 0.59, "charge": -1.02, "hydrogen_bonds_accepted": 1}, {"atoms": "Si2–F1", "group": "F", "length_ang": 1.663, "bond_order": 0.54, "charge": -0.62, "hydrogen_bonds_accepted": 0, "angle_from_the_leaving_atom": 165}, {"atoms": "Si2–F3", "group": "F", "length_ang": 1.661, "bond_order": 0.55, "charge": -0.62, "hydrogen_bonds_accepted": 0, "angle_from_the_leaving_atom": 97}, {"atoms": "Si2–F4", "group": "F", "length_ang": 1.664, "bond_order": 0.55, "charge": -0.63, "hydrogen_bonds_accepted": 0, "angle_from_the_leaving_atom": 95}, {"atoms": "Si2–O8", "group": "OH(O)", "length_ang": 1.992, "bond_order": 0.34, "charge": -0.37, "hydrogen_bonds_accepted": 0, "angle_from_the_leaving_atom": 86}, {"atoms": "Si2–O10", "group": "OH₂", "length_ang": 1.892, "bond_order": 0.4, "charge": -0.69, "hydrogen_bonds_accepted": 0, "angle_from_the_leaving_atom": 86}], "imaginary_modes_counted_as_real_per_cm": ["9i"]}, {"point": "saddle 7", "what": "Between the two ends of its descents, Si2–O10 breaks and H15 moves from O8 to O11.", "unstable_mode_per_cm": "71i", "that_mode_mostly_changes": ["Si2–O10"], "free_energy_at_25_C_kJ_per_mol": {"ωB97M-V": 53.6, "PBE0-D3(BJ)": 58.3, "r²SCAN-D4": 44.8, "LC-ωPBE-D3(BJ)": 54.5, "CCSD(T)": 70.2, "ωB97M-V in C-PCM": 66.3}, "energy_without_thermal_terms_by_ωB97M-V_kJ_per_mol": -4.6, "centre": "Si2", "centre's_charge": 1.99, "centre's_neighbours": [{"atoms": "Si2–O5", "group": "O(Si), which leaves", "length_ang": 1.657, "bond_order": 0.67, "charge": -1.02, "hydrogen_bonds_accepted": 0}, {"atoms": "Si2–F1", "group": "F", "length_ang": 1.63, "bond_order": 0.59, "charge": -0.6, "hydrogen_bonds_accepted": 0, "angle_from_the_leaving_atom": 110}, {"atoms": "Si2–F3", "group": "F", "length_ang": 1.675, "bond_order": 0.54, "charge": -0.62, "hydrogen_bonds_accepted": 0, "angle_from_the_leaving_atom": 93}, {"atoms": "Si2–F4", "group": "F", "length_ang": 1.65, "bond_order": 0.57, "charge": -0.6, "hydrogen_bonds_accepted": 0, "angle_from_the_leaving_atom": 146}, {"atoms": "Si2–O8", "group": "O(O)", "length_ang": 1.806, "bond_order": 0.49, "charge": -0.47, "hydrogen_bonds_accepted": 1, "angle_from_the_leaving_atom": 84}, {"atoms": "Si2–O10", "group": "OH₂", "length_ang": 2.901, "bond_order": 0.06, "charge": -0.79, "hydrogen_bonds_accepted": 0, "angle_from_the_leaving_atom": 77}], "other_changing_bonds": [{"atoms": "O8–H15", "length_ang": 1.375, "bond_order": 0.27}, {"atoms": "O11–H15", "length_ang": 1.081, "bond_order": 0.56}]}, {"point": "intermediate 6", "what": "an adduct", "molecules": "Si₂H₄O₃F₃⁻ + H₃O⁺ + 2 H₂O", "free_energy_at_25_C_kJ_per_mol": {"ωB97M-V": 33.1, "PBE0-D3(BJ)": 31.7, "r²SCAN-D4": 20.7, "LC-ωPBE-D3(BJ)": 31.6, "CCSD(T)": 47.3, "ωB97M-V in C-PCM": 43.5}, "energy_without_thermal_terms_by_ωB97M-V_kJ_per_mol": -26.0, "centre": "Si2", "centre's_charge": 2.01, "centre's_neighbours": [{"atoms": "Si2–O5", "group": "O(Si), which leaves", "length_ang": 1.646, "bond_order": 0.69, "charge": -1.03, "hydrogen_bonds_accepted": 0}, {"atoms": "Si2–F1", "group": "F", "length_ang": 1.688, "bond_order": 0.53, "charge": -0.63, "hydrogen_bonds_accepted": 0, "angle_from_the_leaving_atom": 93}, {"atoms": "Si2–F3", "group": "F", "length_ang": 1.63, "bond_order": 0.6, "charge": -0.6, "hydrogen_bonds_accepted": 0, "angle_from_the_leaving_atom": 123}, {"atoms": "Si2–F4", "group": "F", "length_ang": 1.632, "bond_order": 0.6, "charge": -0.6, "hydrogen_bonds_accepted": 0, "angle_from_the_leaving_atom": 122}, {"atoms": "Si2–O8", "group": "O(O)", "length_ang": 1.804, "bond_order": 0.49, "charge": -0.5, "hydrogen_bonds_accepted": 1, "angle_from_the_leaving_atom": 85}]}, {"point": "saddle 8", "what": "Between the two ends of its descents, Si2–O10 forms.", "unstable_mode_per_cm": "73i", "that_mode_mostly_changes": ["Si2–O10"], "free_energy_at_25_C_kJ_per_mol": {"ωB97M-V": 52.7, "PBE0-D3(BJ)": 57.0, "r²SCAN-D4": 42.0, "LC-ωPBE-D3(BJ)": 53.6, "CCSD(T)": 68.4, "ωB97M-V in C-PCM": 67.1}, "energy_without_thermal_terms_by_ωB97M-V_kJ_per_mol": -1.3, "centre": "Si2", "centre's_charge": 1.99, "centre's_neighbours": [{"atoms": "Si2–O5", "group": "O(Si), which leaves", "length_ang": 1.66, "bond_order": 0.66, "charge": -1.01, "hydrogen_bonds_accepted": 1}, {"atoms": "Si2–F1", "group": "F", "length_ang": 1.645, "bond_order": 0.57, "charge": -0.6, "hydrogen_bonds_accepted": 0, "angle_from_the_leaving_atom": 109}, {"atoms": "Si2–F3", "group": "F", "length_ang": 1.643, "bond_order": 0.58, "charge": -0.6, "hydrogen_bonds_accepted": 0, "angle_from_the_leaving_atom": 109}, {"atoms": "Si2–F4", "group": "F", "length_ang": 1.672, "bond_order": 0.55, "charge": -0.62, "hydrogen_bonds_accepted": 0, "angle_from_the_leaving_atom": 98}, {"atoms": "Si2–O8", "group": "O(O)", "length_ang": 1.795, "bond_order": 0.51, "charge": -0.49, "hydrogen_bonds_accepted": 1, "angle_from_the_leaving_atom": 97}, {"atoms": "Si2–O10", "group": "OH₂", "length_ang": 3.054, "bond_order": 0.05, "charge": -0.79, "hydrogen_bonds_accepted": 0, "angle_from_the_leaving_atom": 177}]}, {"point": "intermediate 7", "what": "an adduct", "molecules": "Si₂H₆O₄F₃⁻ + H₃O⁺ + H₂O", "free_energy_at_25_C_kJ_per_mol": {"ωB97M-V": 42.7, "PBE0-D3(BJ)": 48.2, "r²SCAN-D4": 30.8, "LC-ωPBE-D3(BJ)": 42.9, "CCSD(T)": 61.5, "ωB97M-V in C-PCM": 55.3}, "energy_without_thermal_terms_by_ωB97M-V_kJ_per_mol": -23.3, "centre": "Si2", "centre's_charge": 1.94, "centre's_neighbours": [{"atoms": "Si2–O5", "group": "O(Si), which leaves", "length_ang": 1.703, "bond_order": 0.59, "charge": -1.02, "hydrogen_bonds_accepted": 1}, {"atoms": "Si2–F1", "group": "F", "length_ang": 1.672, "bond_order": 0.53, "charge": -0.62, "hydrogen_bonds_accepted": 0, "angle_from_the_leaving_atom": 168}, {"atoms": "Si2–F3", "group": "F", "length_ang": 1.674, "bond_order": 0.54, "charge": -0.62, "hydrogen_bonds_accepted": 0, "angle_from_the_leaving_atom": 94}, {"atoms": "Si2–F4", "group": "F", "length_ang": 1.689, "bond_order": 0.52, "charge": -0.6, "hydrogen_bonds_accepted": 1, "angle_from_the_leaving_atom": 96}, {"atoms": "Si2–O8", "group": "O(O)", "length_ang": 1.829, "bond_order": 0.48, "charge": -0.48, "hydrogen_bonds_accepted": 1, "angle_from_the_leaving_atom": 89}, {"atoms": "Si2–O10", "group": "OH₂", "length_ang": 1.991, "bond_order": 0.33, "charge": -0.67, "hydrogen_bonds_accepted": 0, "angle_from_the_leaving_atom": 86}]}, {"point": "saddle 9", "what": "Between the two ends of its descents, H15 moves from O9 to O5.", "unstable_mode_per_cm": "564i", "that_mode_mostly_changes": ["O9–H15", "O5–H15"], "free_energy_at_25_C_kJ_per_mol": {"ωB97M-V": 53.6, "PBE0-D3(BJ)": 58.7, "r²SCAN-D4": 42.0, "LC-ωPBE-D3(BJ)": 52.6, "CCSD(T)": 74.4, "ωB97M-V in C-PCM": 68.1}, "energy_without_thermal_terms_by_ωB97M-V_kJ_per_mol": -15.1, "centre": "Si2", "centre's_charge": 1.95, "centre's_neighbours": [{"atoms": "Si2–O5", "group": "OH(Si), which leaves", "length_ang": 1.811, "bond_order": 0.47, "charge": -0.9, "hydrogen_bonds_accepted": 0}, {"atoms": "Si2–F1", "group": "F", "length_ang": 1.661, "bond_order": 0.55, "charge": -0.62, "hydrogen_bonds_accepted": 0, "angle_from_the_leaving_atom": 93}, {"atoms": "Si2–F3", "group": "F", "length_ang": 1.677, "bond_order": 0.54, "charge": -0.63, "hydrogen_bonds_accepted": 0, "angle_from_the_leaving_atom": 173}, {"atoms": "Si2–F4", "group": "F", "length_ang": 1.678, "bond_order": 0.52, "charge": -0.62, "hydrogen_bonds_accepted": 0, "angle_from_the_leaving_atom": 88}, {"atoms": "Si2–O8", "group": "O(O)", "length_ang": 1.791, "bond_order": 0.53, "charge": -0.53, "hydrogen_bonds_accepted": 1, "angle_from_the_leaving_atom": 89}, {"atoms": "Si2–O11", "group": "OH₂", "length_ang": 1.924, "bond_order": 0.37, "charge": -0.68, "hydrogen_bonds_accepted": 0, "angle_from_the_leaving_atom": 86}], "other_changing_bonds": [{"atoms": "O5–H15", "length_ang": 1.195, "bond_order": 0.42}, {"atoms": "O9–H15", "length_ang": 1.226, "bond_order": 0.4}]}, {"point": "intermediate 8", "what": "an adduct", "molecules": "Si₂H₇O₄F₃ + 2 H₂O", "free_energy_at_25_C_kJ_per_mol": {"ωB97M-V": 39.4, "PBE0-D3(BJ)": 48.6, "r²SCAN-D4": 36.2, "LC-ωPBE-D3(BJ)": 40.5, "CCSD(T)": 57.3, "ωB97M-V in C-PCM": 46.1}, "energy_without_thermal_terms_by_ωB97M-V_kJ_per_mol": -30.3, "centre": "Si2", "centre's_charge": 1.96, "centre's_neighbours": [{"atoms": "Si2–O5", "group": "OH(Si), which leaves", "length_ang": 1.902, "bond_order": 0.38, "charge": -0.83, "hydrogen_bonds_accepted": 0}, {"atoms": "Si2–F1", "group": "F", "length_ang": 1.666, "bond_order": 0.54, "charge": -0.63, "hydrogen_bonds_accepted": 0, "angle_from_the_leaving_atom": 89}, {"atoms": "Si2–F3", "group": "F", "length_ang": 1.665, "bond_order": 0.55, "charge": -0.63, "hydrogen_bonds_accepted": 0, "angle_from_the_leaving_atom": 176}, {"atoms": "Si2–F4", "group": "F", "length_ang": 1.664, "bond_order": 0.54, "charge": -0.63, "hydrogen_bonds_accepted": 0, "angle_from_the_leaving_atom": 87}, {"atoms": "Si2–O8", "group": "O(O)", "length_ang": 1.779, "bond_order": 0.53, "charge": -0.55, "hydrogen_bonds_accepted": 0, "angle_from_the_leaving_atom": 84}, {"atoms": "Si2–O9", "group": "OH₂", "length_ang": 1.856, "bond_order": 0.43, "charge": -0.7, "hydrogen_bonds_accepted": 0, "angle_from_the_leaving_atom": 87}]}, {"point": "saddle 10", "what": "Between the two ends of its descents, Si2–O5 breaks and H17 moves from O10 to O11.", "unstable_mode_per_cm": "53i", "that_mode_mostly_changes": ["Si2–O5"], "free_energy_at_25_C_kJ_per_mol": {"ωB97M-V": 62.8, "PBE0-D3(BJ)": 66.7, "r²SCAN-D4": 52.4, "LC-ωPBE-D3(BJ)": 64.3, "CCSD(T)": 80.0, "ωB97M-V in C-PCM": 77.5}, "energy_without_thermal_terms_by_ωB97M-V_kJ_per_mol": 4.5, "centre": "Si2", "centre's_charge": 2.0, "centre's_neighbours": [{"atoms": "Si2–O5", "group": "OH(Si), which leaves", "length_ang": 2.933, "bond_order": 0.05, "charge": -0.91, "hydrogen_bonds_accepted": 0}, {"atoms": "Si2–F1", "group": "F", "length_ang": 1.629, "bond_order": 0.59, "charge": -0.6, "hydrogen_bonds_accepted": 0, "angle_from_the_leaving_atom": 179}, {"atoms": "Si2–F3", "group": "F", "length_ang": 1.682, "bond_order": 0.53, "charge": -0.62, "hydrogen_bonds_accepted": 0, "angle_from_the_leaving_atom": 84}, {"atoms": "Si2–F4", "group": "F", "length_ang": 1.662, "bond_order": 0.54, "charge": -0.62, "hydrogen_bonds_accepted": 0, "angle_from_the_leaving_atom": 80}, {"atoms": "Si2–O8", "group": "O(O)", "length_ang": 1.725, "bond_order": 0.62, "charge": -0.55, "hydrogen_bonds_accepted": 0, "angle_from_the_leaving_atom": 75}, {"atoms": "Si2–O10", "group": "OH", "length_ang": 1.715, "bond_order": 0.61, "charge": -0.81, "hydrogen_bonds_accepted": 1, "angle_from_the_leaving_atom": 75}], "other_changing_bonds": [{"atoms": "O10–H17", "length_ang": 1.354, "bond_order": 0.28}, {"atoms": "O11–H17", "length_ang": 1.092, "bond_order": 0.54}], "other_imaginary_modes_counted_as_real_per_cm": ["17i"]}, "the products' complex"], "barrier_at_25_C_kJ_per_mol": {"ωB97M-V": 62.8, "PBE0-D3(BJ)": 66.7, "r²SCAN-D4": 52.4, "LC-ωPBE-D3(BJ)": 64.3, "CCSD(T)": 80.0, "ωB97M-V in C-PCM": 77.5}}, "net_reaction": {"about": "That bond's reaction with the neutral reagent, between separate molecules in the continuum with no explicit water, each at 1 mol/L but for water, which is pure. Against eight measured equilibria, ωB97M-V's net reactions are 28 kJ/mol (109%) too favourable for the four in which HF replaces a borate's OH, and 6 (47%) off on average for the rest.", "smiles": "F[Si](F)(F)O[SiH3] + OO >> OO[Si](F)(F)F + O[SiH3]", "free_energy_at_25_C_kJ_per_mol": {"ωB97M-V": 42.6, "PBE0-D3(BJ)": 44.5, "r²SCAN-D4": 39.1, "LC-ωPBE-D3(BJ)": 48.2, "CCSD(T)": 43.8, "ωB97M-V in C-PCM": 42.5}, "energy_without_thermal_terms_by_ωB97M-V_kJ_per_mol": 44.7}, "other_saddles_or_held_points": {"about": "These are the structures' own B3LYP-D4 energies, with no thermal terms, above the reactants' complex. None is on the paths above.", "list": [{"between": ["intermediate 8", "intermediate 5"], "is_a_saddle": true, "energy_kJ_per_mol": 25.9, "changing_bonds_ang": ["O–H 1.30", "O–H 1.72", "O–H 1.13"]}]}, "starts_in_the_search": 9191, "series": ["Si–OSiH₃, with OH or F on the centre, in which what changes is the number of F groups on the centre", "Si–OSiH₃, with F or OSiH₃ on the centre, in which what changes is the number of OSiH₃ groups on the centre", "SiF₃ bound to another Si through O, in which what changes is the group that leaves", "Si–OSiH₃, with F or CH₃ on the centre, in which what changes is the number of CH₃ groups on the centre", "SiF₃ bound to SiH₃ through a bridge, in which what changes is the bridge", "SiF₃–OSiH₃ with each etchant"], "structures_ang": {"the separate cluster": ["F -0.840 -1.371 2.127", "Si -1.008 -0.107 1.184", "F -0.867 1.173 2.108", "F -2.503 -0.129 0.655", "O 0.038 -0.112 0.014", "Si 1.081 0.096 -1.262", "H 1.416 1.532 -1.351", "H 0.395 -0.367 -2.486", "H 2.287 -0.714 -0.989"], "the reactants' complex": ["F -0.975 0.160 -1.513", "Si 0.348 -0.421 -2.168", "F 0.266 -2.004 -2.246", "F 0.210 0.023 -3.698", "O 1.697 0.191 -1.628", "Si 3.125 0.344 -0.796", "O 0.413 -1.388 0.365", "O 0.840 -0.508 1.420", "O -0.486 1.844 0.965", "O -2.945 0.593 1.364", "O -2.072 -1.975 1.092", "H 2.972 1.417 0.206", "H 3.471 -0.946 -0.164", "H 4.157 0.718 -1.789", "H -0.503 -1.670 0.661", "H 0.382 0.348 1.216", "H -0.354 2.240 0.088", "H -0.256 2.544 1.596", "H -2.126 1.110 1.189", "H -3.563 0.854 0.664", "H -2.143 -2.405 1.957", "H -2.454 -1.068 1.217"], "saddle 1": ["F -0.829 0.425 1.351", "Si -0.965 -1.167 1.220", "F -2.086 -1.669 0.197", "F -1.805 -1.415 2.587", "O 0.317 -2.084 1.483", "Si 1.895 -2.500 1.186", "O -0.977 1.481 -1.962", "O 0.046 2.484 -2.130", "O 0.082 -0.658 -0.712", "O -2.461 2.514 -0.001", "O 1.957 1.464 -0.483", "H 2.746 -1.294 1.288", "H 2.277 -3.492 2.213", "H 1.999 -3.091 -0.167", "H -1.575 1.884 -1.266", "H 0.777 2.158 -1.535", "H -0.349 0.087 -1.217", "H 0.153 -1.391 -1.345", "H -3.415 2.358 -0.084", "H -2.185 1.975 0.759", "H 1.579 0.562 -0.468", "H 2.820 1.368 -0.913"], "intermediate 1": ["F -1.171 0.028 2.645", "Si 0.051 0.353 1.548", "F 0.594 1.572 2.485", "F 1.179 0.826 0.344", "O 0.721 -1.135 1.711", "Si 1.938 -2.027 1.042", "O 2.507 0.377 -1.974", "O 1.460 -0.235 -2.744", "O -0.841 1.119 -2.052", "O -1.165 0.649 0.373", "O -3.663 0.344 0.784", "H 1.943 -3.339 1.729", "H 1.696 -2.229 -0.408", "H 3.248 -1.360 1.235", "H -0.039 0.631 -2.362", "H -3.992 0.894 1.514", "H -0.657 2.057 -2.224", "H 1.470 -1.165 -2.446", "H -2.168 0.531 0.569", "H -0.989 0.877 -0.644", "H 2.049 0.603 -1.132", "H -4.173 0.628 0.007"], "saddle 2": ["F 0.212 3.334 -0.717", "Si 0.006 1.726 -1.165", "F -1.379 2.089 -1.944", "F 1.364 1.781 -2.064", "O -0.019 1.182 0.381", "Si 0.094 1.825 1.899", "O 2.011 -1.530 -0.890", "O 1.943 -1.593 0.543", "O -0.187 -0.016 -1.684", "O -1.940 -1.260 -0.583", "O -0.619 -2.168 1.443", "H -1.020 2.771 2.147", "H 0.008 0.696 2.851", "H 1.390 2.523 2.073", "H 1.200 -1.016 -1.138", "H 2.348 -0.753 0.831", "H -0.229 -0.160 -2.644", "H -1.093 -0.651 -1.162", "H -1.481 -1.683 0.223", "H -2.257 -1.985 -1.147", "H -0.663 -3.128 1.577", "H 0.310 -1.982 1.172"], "intermediate 2": ["F -1.568 1.849 1.792", "Si -0.216 1.503 0.811", "F 0.561 2.793 1.448", "F 1.144 1.211 -0.184", "O 0.000 0.020 1.546", "Si -0.785 -0.693 2.831", "O -0.259 0.561 -2.788", "O 0.969 1.310 -2.873", "O 1.381 -1.845 0.098", "O 0.451 -1.824 -2.193", "O -1.140 1.663 -0.577", "H -2.208 -0.945 2.510", "H -0.095 -1.984 3.054", "H -0.674 0.145 4.046", "H 0.970 -1.111 0.620", "H 1.286 1.294 -1.939", "H 0.128 -0.874 -2.428", "H 2.334 -1.660 0.080", "H -0.736 0.987 -2.009", "H 0.855 -1.829 -1.194", "H -0.319 -2.419 -2.221", "H -2.080 1.846 -0.431"], "saddle 3": ["F -1.759 2.036 1.241", "Si -1.065 0.519 1.183", "F 0.104 1.028 2.272", "F -1.888 0.196 -0.224", "O 0.075 -0.780 0.709", "Si 1.269 -1.450 1.680", "O 0.256 1.736 -0.383", "O 1.672 1.510 -0.343", "O -0.209 0.732 -2.857", "O -2.062 -0.339 2.215", "O 0.040 -1.570 -1.573", "H 0.714 -1.749 3.017", "H 1.654 -2.706 0.996", "H 2.449 -0.569 1.795", "H -0.075 -0.762 -2.156", "H 2.024 2.413 -0.441", "H -1.072 0.915 -3.265", "H -0.726 -2.148 -1.734", "H -1.894 -0.204 3.158", "H 0.453 0.950 -3.534", "H 0.023 1.434 -1.303", "H 0.018 -1.192 -0.452"], "intermediate 3": ["F -1.297 -1.722 2.350", "Si -1.009 -1.000 0.881", "F -1.551 0.485 1.393", "F -2.448 -1.462 0.202", "O -0.482 -0.125 -0.686", "Si 0.223 -0.860 -2.056", "O 1.859 -1.143 1.624", "O 0.715 -0.274 1.701", "O 1.569 1.913 0.705", "O -0.034 -2.268 0.277", "O -0.728 2.447 -0.782", "H -0.619 -1.977 -2.514", "H 1.610 -1.264 -1.769", "H 0.211 0.237 -3.050", "H 1.056 0.615 1.296", "H -0.704 2.848 -1.667", "H -0.656 0.876 -0.737", "H 0.818 2.303 0.205", "H 1.482 -1.846 1.030", "H -0.296 -3.159 0.550", "H 1.792 2.558 1.393", "H -1.512 2.817 -0.345"], "saddle 4": ["F -1.138 -1.689 2.868", "Si -1.017 -1.166 1.336", "F -1.500 0.389 1.428", "F -2.492 -1.677 0.800", "O -0.798 -0.099 -1.144", "Si 0.326 -0.744 -2.176", "O 1.841 -1.186 1.687", "O 0.673 -0.353 1.698", "O 1.430 1.711 0.606", "O -0.137 -2.292 0.495", "O -0.687 2.621 -0.813", "H -0.126 -2.106 -2.536", "H 1.675 -0.808 -1.563", "H 0.410 0.092 -3.402", "H 0.977 0.570 1.198", "H -0.539 3.186 -1.588", "H -0.832 0.883 -1.062", "H 0.687 2.147 0.114", "H 1.566 -1.874 1.037", "H -0.635 -2.996 0.056", "H 1.723 2.348 1.277", "H -1.408 3.042 -0.316"], "the products' complex": ["F 0.681 1.292 -3.172", "Si 0.808 0.325 -1.866", "F -0.675 0.837 -1.284", "F 2.270 -0.306 -2.466", "O 0.146 1.173 1.700", "Si -1.064 2.325 1.641", "O 0.087 -1.232 -1.926", "O 0.840 -2.384 -2.364", "O -1.383 -2.170 0.138", "O 1.560 0.933 -0.508", "O -0.354 -1.281 2.201", "H -2.333 1.727 1.166", "H -0.648 3.427 0.743", "H -1.248 2.822 3.023", "H 0.725 1.102 0.885", "H 1.715 -2.002 -2.586", "H -0.896 -1.807 -0.646", "H -2.297 -1.851 0.054", "H 2.516 0.790 -0.438", "H -0.801 -1.673 1.299", "H -0.129 -0.290 2.040", "H 0.481 -1.756 2.365"], "saddle 5": ["F 2.553 0.424 -1.860", "Si 0.995 0.661 -2.107", "F 1.109 2.050 -2.942", "F 0.320 -0.226 -3.254", "O 0.092 1.070 -0.854", "Si -1.085 2.051 -0.216", "O 1.767 -1.708 -0.060", "O 0.947 -1.416 -1.198", "O 1.255 -0.007 1.995", "O -1.420 -0.776 2.044", "O -1.421 -2.034 -0.352", "H -1.159 3.303 -1.003", "H -0.709 2.343 1.182", "H -2.376 1.334 -0.275", "H 1.541 -1.009 0.612", "H 0.006 -1.678 -0.900", "H 1.436 0.939 1.871", "H 1.797 -0.270 2.756", "H -1.579 -1.363 2.799", "H -0.483 -0.488 2.132", "H -2.101 -1.617 -0.903", "H -1.486 -1.585 0.533"], "intermediate 4": ["F 2.210 0.960 2.109", "Si 1.059 1.157 0.927", "F -0.067 0.348 1.760", "F 1.016 2.761 1.110", "O 1.903 0.436 -0.261", "Si 3.334 -0.353 -0.525", "O -1.502 1.956 -0.078", "O -0.237 1.401 -0.453", "O -0.721 -0.413 -2.038", "O -1.827 -2.165 -0.379", "O -2.918 -0.052 1.055", "H 3.438 -1.529 0.371", "H 3.326 -0.793 -1.938", "H 4.471 0.566 -0.287", "H -1.983 1.200 0.366", "H -0.427 0.598 -1.164", "H 0.098 -0.751 -2.433", "H -1.087 -1.154 -1.471", "H -2.237 -1.495 0.218", "H -1.177 -2.629 0.170", "H -3.875 0.047 0.923", "H -2.798 -0.094 2.018"], "saddle 6": ["F 0.330 -1.903 -0.030", "Si -0.356 -1.013 -1.204", "F 0.890 -1.292 -2.251", "F -1.449 -1.962 -1.928", "O -0.607 0.547 -1.667", "Si 0.003 1.563 -2.829", "O -2.637 0.291 -0.062", "O -1.607 -0.664 0.217", "O 1.726 -0.775 2.697", "O 1.650 0.543 0.187", "O -0.853 -0.024 2.465", "H -0.762 2.825 -2.717", "H 1.440 1.821 -2.593", "H -0.190 0.972 -4.173", "H -1.241 -0.394 1.209", "H -1.413 -0.454 3.132", "H 1.745 0.101 1.055", "H 1.901 -1.730 2.686", "H -2.159 0.904 -0.667", "H 1.266 1.406 0.397", "H 2.247 -0.425 3.438", "H 0.076 -0.335 2.637"], "intermediate 5": ["F 0.227 -2.056 0.033", "Si -0.051 -0.768 -0.982", "F 1.241 -1.080 -1.978", "F -1.146 -1.617 -1.904", "O -0.448 0.751 -1.641", "Si -0.022 1.544 -3.019", "O -2.350 0.724 0.074", "O -1.537 -0.440 0.303", "O 1.704 -0.749 2.582", "O 1.081 0.182 0.199", "O -0.999 -0.278 2.760", "H -0.883 2.746 -3.116", "H 1.400 1.963 -2.967", "H -0.231 0.690 -4.215", "H -1.294 -0.378 1.318", "H -1.491 -0.945 3.264", "H 1.351 -0.189 1.093", "H 2.042 -1.659 2.606", "H -1.820 1.148 -0.649", "H 0.932 1.138 0.282", "H 2.340 -0.219 3.091", "H -0.046 -0.507 2.868"], "saddle 7": ["F -2.028 -0.497 -2.626", "Si -0.754 0.059 -1.774", "F 0.396 -0.304 -2.937", "F -0.657 1.649 -2.201", "O -0.204 -1.121 -0.749", "Si 1.000 -2.241 -0.741", "O -2.649 1.656 -0.515", "O -1.735 0.563 -0.345", "O 1.380 0.253 2.226", "O 1.482 1.323 -0.426", "O -1.182 0.380 2.040", "H 0.796 -3.244 -1.816", "H 2.333 -1.615 -0.906", "H 0.947 -2.923 0.574", "H -1.411 0.448 0.986", "H -1.593 -0.429 2.394", "H 1.499 0.989 0.493", "H 1.745 -0.639 2.355", "H -2.064 2.392 -0.777", "H 1.114 2.215 -0.354", "H 1.751 0.792 2.943", "H -0.169 0.293 2.156"], "intermediate 6": ["F -1.697 -1.126 -2.483", "Si -0.728 -1.248 -1.106", "F -0.942 -2.864 -1.075", "F -1.818 -0.394 -0.245", "O 0.561 -0.538 -1.842", "Si 0.923 0.112 -3.316", "O -0.267 -1.897 1.514", "O 0.354 -1.355 0.333", "O -1.454 0.255 2.759", "O 1.886 0.482 0.973", "O 0.293 2.177 1.924", "H 0.013 1.239 -3.631", "H 0.829 -0.917 -4.379", "H 2.316 0.611 -3.234", "H -0.702 -1.109 1.932", "H 1.244 -0.318 0.678", "H -1.489 0.163 3.725", "H -2.379 0.363 2.482", "H 2.336 0.812 0.175", "H 1.261 1.245 1.332", "H -0.116 2.733 1.241", "H -0.424 1.573 2.243"], "saddle 8": ["F -0.300 -1.812 0.149", "Si -0.925 -0.291 0.219", "F -2.176 0.620 -0.334", "F -1.871 -0.760 1.515", "O 0.125 0.691 1.048", "Si -0.060 1.617 2.415", "O -0.107 1.192 -1.912", "O -0.148 -0.150 -1.393", "O 2.213 -0.884 -1.722", "O -2.951 -1.989 -1.311", "O 2.837 0.176 0.466", "H 1.090 2.547 2.454", "H -1.330 2.376 2.345", "H -0.052 0.763 3.626", "H 2.607 -0.483 -0.838", "H 1.918 0.428 0.714", "H -3.503 -1.192 -1.309", "H 1.188 -0.654 -1.641", "H -0.846 1.191 -2.546", "H -3.341 -2.547 -0.621", "H 2.315 -1.852 -1.690", "H 3.319 1.013 0.366"], "intermediate 7": ["F 0.665 -1.636 0.901", "Si 0.420 -0.582 -0.374", "F 1.799 -1.120 -1.157", "F 1.237 0.693 0.374", "O -0.128 0.318 -1.712", "Si 0.537 0.760 -3.148", "O -1.897 0.932 0.013", "O -1.148 -0.211 0.491", "O 1.271 1.034 3.076", "O -0.515 -2.132 -1.203", "O -1.106 0.155 2.922", "H -0.417 1.685 -3.807", "H 1.832 1.459 -2.953", "H 0.752 -0.418 -4.025", "H -1.137 -0.044 1.855", "H -1.194 -0.691 3.397", "H -1.309 -1.905 -1.717", "H 1.428 1.006 2.107", "H -1.495 1.037 -0.885", "H -0.776 -2.835 -0.583", "H 1.338 1.970 3.325", "H -0.155 0.524 3.102"], "saddle 9": ["F -1.859 -1.114 -0.409", "Si -0.759 -0.939 0.822", "F -1.889 -1.248 2.023", "F -0.273 -2.545 0.830", "O 0.606 -0.604 -0.320", "Si 1.864 -1.660 -0.698", "O -0.112 1.673 1.394", "O -1.135 0.811 0.859", "O 0.388 1.173 -1.946", "O -1.911 2.214 -1.308", "O 0.530 -0.644 2.221", "H 2.774 -0.857 -1.547", "H 1.371 -2.823 -1.467", "H 2.561 -2.091 0.529", "H 0.485 0.297 -1.094", "H 1.080 1.842 -1.808", "H 0.244 -0.958 3.097", "H -1.842 1.697 -0.467", "H 0.372 1.970 0.599", "H -2.665 1.836 -1.787", "H -0.502 1.638 -1.812", "H 0.671 0.331 2.289"], "intermediate 8": ["F -1.882 0.999 -1.860", "Si -0.395 1.144 -1.123", "F 0.001 2.565 -1.894", "F 0.369 0.165 -2.231", "O -0.765 -0.446 -0.145", "Si -1.573 -0.507 1.351", "O -0.375 2.751 1.083", "O -1.221 1.950 0.232", "O 1.220 1.225 -0.211", "O 0.498 -2.611 -0.836", "O 2.415 -0.970 0.391", "H -2.963 -0.044 1.199", "H -0.827 0.237 2.382", "H -1.554 -1.954 1.671", "H -0.498 3.649 0.724", "H -0.340 -1.302 -0.480", "H 1.685 0.357 0.071", "H 1.145 1.827 0.560", "H 0.171 -3.443 -0.458", "H 0.602 -2.775 -1.788", "H 2.437 -1.136 1.347", "H 1.850 -1.681 0.016"], "saddle 10": ["F 3.057 -1.100 -1.145", "Si 1.500 -0.765 -0.801", "F 0.849 -2.233 -1.303", "F 1.694 0.775 -0.207", "O -1.281 -0.125 -0.121", "Si -2.194 0.372 -1.409", "O 0.726 -0.790 -3.397", "O 0.878 0.018 -2.208", "O -0.944 1.640 2.007", "O 1.305 -1.285 0.821", "O 0.977 0.105 2.806", "H -3.612 0.554 -0.996", "H -2.121 -0.701 -2.423", "H -1.717 1.658 -1.974", "H -1.189 0.499 0.634", "H 1.786 0.610 3.004", "H 1.151 -0.511 1.921", "H -0.686 2.536 1.734", "H 0.271 -1.591 -3.071", "H 0.996 -2.195 0.945", "H -1.692 1.756 2.616", "H 0.245 0.771 2.566"]}, "run_times": ["search by a learned potential (OrbMol-v2) plus a model of solvation, 2 runs (13 to 22 atoms): 121 to 1,061 s each on 16 vCPUs (AMD EPYC, Intel Xeon).", "convergence of saddles, with the descents to their ends, by B3LYP-D4 in C-PCM water, in PySCF, 12 runs (22 atoms): 275 to 776 s each on 8 vCPUs (AMD EPYC, Intel Xeon).", "relaxation of the lowest candidates by B3LYP-D4 in C-PCM water, in PySCF, 11 runs (22 atoms): 44 to 646 s each on 8 vCPUs (AMD EPYC, Intel Xeon).", "vibrations by B3LYP-D4 in C-PCM water, in PySCF, 20 runs (22 atoms): 360 to 717 s each on 16 vCPUs (AMD EPYC, Intel Xeon).", "def2-TZVPD single points in PySCF, in four functionals in SMD water, and in ωB97M-V also in C-PCM and a vacuum, 26 runs (4 to 22 atoms): 22 to 889 s each on 4 vCPUs (AMD EPYC, Intel Xeon).", "search by a learned potential (OrbMol-v2) plus a model of solvation, 4 runs (4 to 9 atoms): 18 to 175 s each on 4 vCPUs (AMD EPYC).", "relaxation of the lowest candidates by B3LYP-D4 in C-PCM water, in PySCF, 5 runs (4 to 13 atoms): 17 to 142 s each on 4 vCPUs (AMD EPYC).", "vibrations by B3LYP-D4 in C-PCM water, in PySCF, 5 runs (4 to 13 atoms): 13 to 184 s each on 4 vCPUs (AMD EPYC, Intel Xeon)."]}